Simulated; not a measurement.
{"formula": "Hf2ZrZn", "space_group": "P4/mmm", "property": "relaxed structure and formation energy", "method": {"name": "r²SCAN", "program": "dft", "known_error": "On alloys and other crystals with few anions or none in our tests, it missed measured formation enthalpies by 0.05 eV per atom and volumes by 1.5% on average. Its competing phases and elements may have used any of our builds. Put on one zero, their energies agreed within 0.13 meV per atom in nine of ten, but about one magnetic run in fifty ended in another state."}, "notes": ["A learned potential took the relaxation's first steps, and DFT finished it. No distortion of lower symmetry was looked for, except any that an order of spins or orbitals brings, so the crystal may be unstable against one.", "The values with spin–orbit coupling rest on a further run, with no atom moved. All the others leave it out.", "The hull is built from a list of measured and predicted phases of these elements, in the same method. Most of those were relaxed by a learned potential and then loosely by DFT, which in a few left the potential's cell as it was.", "In our tests the cohesive energies of 22 transition metals missed by 0.4 eV per atom on average, and a compound carries its elements' errors in proportion.", "The states at the Fermi level are averaged over about 0.1 eV.", "The formation energy is relative to hcp Hf, ω-Zr (lower in r²SCAN than its usual form) and hcp Zn.", "Our list of phases has no other structure of this formula, so none was compared."], "values": {"formation_energy_eV_per_atom": -0.108, "energy_above_hull_meV_per_atom": 55, "cohesive_energy_eV_per_atom": 5.08, "band_gap_eV": 0.0, "states_at_fermi_level_per_eV_per_atom": 0.93, "unenhanced_sommerfeld_coefficient_mJ_per_K2_per_mol_of_atoms": 2.2, "density_g_per_cm3": 10.43, "volume_Å3_per_atom": 20.45, "magnetic_order": "none", "formation_energy_with_spin_orbit_eV_per_atom": -0.108, "band_gap_with_spin_orbit_eV": 0.0, "states_at_fermi_level_with_spin_orbit_per_eV_per_atom": 1.0, "dimensions_of_bonding": 3, "is_polar": false, "nearest_neighbours_Å": {"Hf–Zn": 2.88, "Hf–Zr": 3.15}, "neighbours": {"Hf": "4 Zn at 2.88 Å, 4 Zr at 3.15 Å and 5 Hf (4 at 3.22 and 1 at 3.53 Å)", "Zr": "8 Hf at 3.15 Å and 4 Zr at 3.22 Å [cuboctahedron]", "Zn": "8 Hf at 2.88 Å and 4 Zn at 3.22 Å"}, "shortest_distances_of_other_pairs_Å": {"Zr–Zn": 3.94}, "lowest_mixture_of_other_formulas": [{"formula": "Hf2Zn", "space_group": "I4/mmm", "share_of_atoms": 0.6, "formation_energy_eV_per_atom": -0.202, "structure_is_from": "the Materials Project"}, {"formula": "HfZr2", "space_group": "P6/mmm", "share_of_atoms": 0.3, "formation_energy_eV_per_atom": -0.03, "structure_is_from": "OQMD"}, {"formula": "ZrZn", "space_group": "Pm-3m", "share_of_atoms": 0.1, "formation_energy_eV_per_atom": -0.322, "structure_is_from": "the Materials Project"}], "energy_above_that_mixture_meV_per_atom": 55}, "structure": {"cell": {"a": 3.221, "c": 7.885}, "sites": [["Hf", "2g", 0, 0, 0.276], ["Zr", "1c", 0.5, 0.5, 0], ["Zn", "1d", 0.5, 0.5, 0.5]], "relaxed_in": "r²SCAN", "before_relaxation": {"source": "a calculated one from the Alexandria database", "space_group": "P4/mmm", "cell": {"a": 3.216, "c": 7.981}, "sites": [["Hf", "2g", 0, 0, 0.2739], ["Zr", "1c", 0.5, 0.5, 0], ["Zn", "1d", 0.5, 0.5, 0.5]]}}, "notes_on_the_results": {"notes": ["No lower state came from starting with parallel or opposed spins."]}, "run_times": {"relaxation_and_ground_state": ["The learned potential PET-MAD, first guess at the structure, which DFT may not use (4 atoms): 13 s on 4 vCPUs (AMD EPYC).", "r²SCAN single point, 11 runs: from 7 s (4 atoms, 384 k-points, light settings) to 25 s (8 atoms, 256 k-points, spin-polarised, light settings) on 4 vCPUs (Intel Xeon), summing to 2.7 min.", "r²SCAN relaxation (4 atoms, 486 k-points, 6 steps): 18 s on 4 vCPUs (Intel Xeon).", "r²SCAN relaxation (4 atoms, 2,560 k-points, 5 steps): 16 s on 16 vCPUs (Intel Xeon).", "r²SCAN single point with band energies (4 atoms, 576 k-points, bands at 234 k-points): 18 s on 4 vCPUs (Intel Xeon).", "r²SCAN single point with density of states (4 atoms, 2,000 k-points): 23 s on 4 vCPUs (Intel Xeon).", "r²SCAN+SOC single point with density of states (4 atoms, 2,000 k-points): 40 s on 16 vCPUs (Intel Xeon).", "Together these used 31 vCPU-minutes."]}}